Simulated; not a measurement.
{"material": "amorphous Zr₀.₇Ti₀.₃O₂ on GaP", "family": "amorphous insulators on silicon, germanium and other cubic channels", "design": {"channel": "GaP", "host": "Zr", "guest": "Ti", "share": 0.3, "nitrogen": 0}, "what": "one periodic stack of amorphous Zr₀.₇Ti₀.₃O₂ and GaP(001), with two interfaces", "formula": "Ga48Ti12Zr28O92P40", "method": "A stack is periodic, with two abrupt interfaces on GaP(001), and has no native oxide, interlayer, hydrogen or fixed charge. Both of the channel's faces end in Ga. The insulator has just enough extra anions to take the electrons of the faces' cut bonds. The insulator was melted and quenched between the faces by the learned potential PET-MAD, with every mass set to 25 u, under restraints that keep the channel whole, its back bonds free of anions, the anions apart and the film unpolarised. Then r²SCAN relaxed it for up to about eight steps at one k-point, with the channel's inner planes held, and lined up the two sides by the potentials at their atoms. The insulator's edges are medians over 6 cells of the glass alone, which PET-MAD quenched and r²SCAN relaxed. They are from PBE0 with 1/ε∞ of exact exchange, in one snapshot of PET-MAD's zero-point and 300 K vibrations. The channel's edges are HSE06's at r²SCAN's lattice, with the valence edge raised as spin–orbit coupling raises r²SCAN's. The code is our DFT code, but for the channel's lattice and spin–orbit shift and the glass's ε∞, which are VASP's.", "check_against_measurements": {"summary": "This method failed its check, against internal photoemission from one group on 12 channels and photoemission from seven groups on silicon. Between channels, a change in the insulator's conduction edge over the channel's valence edge was 0.68 eV off (root mean square), where 0.5 was allowed and predicting no change gives 0.70. A change of insulator was 0.69 eV off for electrons, against 0.64, and 0.87 for holes, against 0.92. Without silica, both were about twice as far off as predicting no change. Against internal photoemission, the conduction edges of insulators other than silica lay 0.5 eV too low on silicon, on average, and 0.5 eV too high on germanium. Barriers for holes were 0.7 eV too high on average, and Al₂O₃'s and HfO₂'s on silicon 0.9 to 2.3 eV too high. Nine of the alloy channels weren't compared, SiGe among them. The channel's gap, which the barrier for electrons subtracts, is unchecked, as are the density, the permittivity and the bonds.", "properties": {}}, "caveats": ["The potential feels no long-range field, and it sets where the ions near the interface end up, and so the interface's dipole. Melting eight pairs again in r²SCAN moved their mean barriers by up to 0.7 eV, and the standard errors leave that out.", "A stack has a gap if r²SCAN gives it over 0.3 eV at its one k-point. The others are averaged in, and the mean is unsound if they are the majority.", "By our own rule, a cell is partly crystallised if its cations' strongest Bragg peak is over half a perfect crystal's. Glassy ones have 0.15 to 0.4 of it, and some lie between.", "The hybrid's gaps of these glasses can miss those of real films by about 2 eV either way. Silica's is 9.9 eV against a measured 8.9 (Afanas'ev and Stesmans, 2000)."], "this_stack": {"electron_barrier_ev": 0.85, "hole_barrier_ev": 1.891, "r2scan_gap_at_one_k_point_ev": 1.871}, "mean_of_all_stacks": {"electron_barrier_ev": 0.54, "hole_barrier_ev": 2.2, "percent_with_a_gap": 100.0}, "partly_crystallised": false, "strongest_bragg_peak_of_the_cations": 0.242, "mean_atom_of_the_channel_faces": {"bonds_to_insulator_anions": 2.0, "bonds_to_insulator_cations": 0.0, "bonds_along_the_face": 0.0, "share_with_under_four_bonds": 0.0}, "largest_force_left_ev_angstrom": 0.037, "quench_ps": 13.8, "structure_from_learned_potential": {"lattice_angstrom": [[10.9, 0.0, 0.0], [0.0, 10.9, 0.0], [0.0, 0.0, 32.535]], "sites_fractional": [["Ga", 0.0088, 0.0002, 0.4174], ["Ga", 0.2122, 0.2146, 0.4228], ["Ga", 0.9629, 0.5, 0.4221], ["Ga", 0.2577, 0.7708, 0.4127], ["Ga", 0.4725, 0.0016, 0.4215], ["Ga", 0.7832, 0.265, 0.4305], ["Ga", 0.5353, 0.5198, 0.424], ["Ga", 0.7356, 0.7359, 0.4057], ["P", 0.1148, 0.3787, 0.3844], ["P", 0.3648, 0.1295, 0.377], ["P", 0.1245, 0.8786, 0.3715], ["P", 0.3823, 0.6228, 0.3813], ["P", 0.6296, 0.3667, 0.3829], ["P", 0.8741, 0.1281, 0.3807], ["P", 0.6163, 0.8875, 0.379], ["P", 0.8779, 0.6256, 0.3709], ["Ga", 0.9989, 0.2525, 0.3374], ["Ga", 0.2527, 0.0034, 0.3332], ["Ga", 0.0035, 0.7525, 0.332], ["Ga", 0.2484, 0.4972, 0.3389], ["Ga", 0.4998, 0.2522, 0.3376], ["Ga", 0.7507, 0.0058, 0.3366], ["Ga", 0.498, 0.7499, 0.3357], ["Ga", 0.7435, 0.4908, 0.3354], ["P", 0.125, 0.125, 0.2931], ["P", 0.375, 0.375, 0.2931], ["P", 0.125, 0.625, 0.2931], ["P", 0.375, 0.875, 0.2931], ["P", 0.625, 0.125, 0.2931], ["P", 0.875, 0.375, 0.2931], ["P", 0.625, 0.625, 0.2931], ["P", 0.875, 0.875, 0.2931], ["Ga", 0.0, 0.0, 0.2513], ["Ga", 0.25, 0.25, 0.2513], ["Ga", 0.0, 0.5, 0.2513], ["Ga", 0.25, 0.75, 0.2513], ["Ga", 0.5, 0.0, 0.2513], ["Ga", 0.75, 0.25, 0.2513], ["Ga", 0.5, 0.5, 0.2513], ["Ga", 0.75, 0.75, 0.2513], ["P", 0.125, 0.375, 0.2094], ["P", 0.375, 0.125, 0.2094], ["P", 0.125, 0.875, 0.2094], ["P", 0.375, 0.625, 0.2094], ["P", 0.625, 0.375, 0.2094], ["P", 0.875, 0.125, 0.2094], ["P", 0.625, 0.875, 0.2094], ["P", 0.875, 0.625, 0.2094], ["Ga", 0.0, 0.25, 0.1675], ["Ga", 0.25, 0.0, 0.1675], ["Ga", 0.0, 0.75, 0.1675], ["Ga", 0.25, 0.5, 0.1675], ["Ga", 0.5, 0.25, 0.1675], ["Ga", 0.75, 0.0, 0.1675], ["Ga", 0.5, 0.75, 0.1675], ["Ga", 0.75, 0.5, 0.1675], ["P", 0.125, 0.125, 0.1256], ["P", 0.375, 0.375, 0.1256], ["P", 0.125, 0.625, 0.1256], ["P", 0.375, 0.875, 0.1256], ["P", 0.625, 0.125, 0.1256], ["P", 0.875, 0.375, 0.1256], ["P", 0.625, 0.625, 0.1256], ["P", 0.875, 0.875, 0.1256], ["Ga", 0.0035, 0.9953, 0.0836], ["Ga", 0.2531, 0.2486, 0.0853], ["Ga", 0.0024, 0.4999, 0.0818], ["Ga", 0.2514, 0.7473, 0.0826], ["Ga", 0.5094, 0.9918, 0.0852], ["Ga", 0.7582, 0.2453, 0.0827], ["Ga", 0.5061, 0.4963, 0.0836], ["Ga", 0.7563, 0.7432, 0.0829], ["P", 0.1387, 0.3777, 0.0414], ["P", 0.3814, 0.1161, 0.0473], ["P", 0.1191, 0.8652, 0.0405], ["P", 0.3843, 0.6248, 0.0415], ["P", 0.6364, 0.3717, 0.0416], ["P", 0.8898, 0.1236, 0.0387], ["P", 0.6321, 0.8692, 0.0405], ["P", 0.8789, 0.6223, 0.0378], ["Ga", 0.0518, 0.225, 0.0013], ["Ga", 0.2503, 0.9979, 0.0072], ["Ga", 0.9849, 0.7588, 0.992], ["Ga", 0.2845, 0.4824, 0.9996], ["Ga", 0.4909, 0.2534, 0.0083], ["Ga", 0.7783, 0.9744, 0.0018], ["Ga", 0.5268, 0.7241, 0.999], ["Ga", 0.7481, 0.5022, 0.9954], ["Zr", 0.3358, 0.387, 0.5909], ["Zr", 0.4883, 0.7131, 0.7397], ["Ti", 0.2943, 0.7339, 0.8293], ["O", 0.4663, 0.2467, 0.7302], ["O", 0.1182, 0.0939, 0.445], ["O", 0.8788, 0.9995, 0.5488], ["O", 0.3566, 0.0035, 0.5298], ["O", 0.0779, 0.9531, 0.8117], ["O", 0.3921, 0.7568, 0.6033], ["O", 0.0405, 0.2727, 0.9477], ["O", 0.8776, 0.8739, 0.9695], ["O", 0.0309, 0.884, 0.6124], ["O", 0.6634, 0.6537, 0.7283], ["Ti", 0.3686, 0.875, 0.9164], ["Zr", 0.7485, 0.8367, 0.5622], ["Ti", 0.9801, 0.8139, 0.8227], ["Zr", 0.9811, 0.5293, 0.776], ["O", 0.7377, 0.3723, 0.625], ["O", 0.4854, 0.4735, 0.4744], ["O", 0.6182, 0.5699, 0.8467], ["Zr", 0.4524, 0.3827, 0.6882], ["O", 0.4498, 0.2733, 0.5428], ["Zr", 0.3545, 0.697, 0.6579], ["O", 0.0929, 0.4087, 0.8027], ["Zr", 0.8745, 0.9764, 0.9092], ["O", 0.2521, 0.0208, 0.8948], ["O", 0.9582, 0.8507, 0.8767], ["O", 0.6195, 0.9478, 0.5448], ["Zr", 0.5539, 0.9257, 0.8314], ["O", 0.6679, 0.1889, 0.5555], ["O", 0.1659, 0.7332, 0.7971], ["O", 0.5331, 0.0804, 0.466], ["O", 0.0444, 0.6814, 0.9476], ["O", 0.6688, 0.626, 0.4422], ["Ti", 0.6936, 0.4472, 0.7597], ["Zr", 0.2852, 0.8631, 0.5], ["Zr", 0.1325, 0.7434, 0.7261], ["O", 0.1646, 0.7481, 0.4603], ["O", 0.7927, 0.18, 0.4794], ["O", 0.2836, 0.5606, 0.851], ["O", 0.8143, 0.6194, 0.6619], ["Zr", 0.2167, 0.0454, 0.8332], ["O", 0.4033, 0.3738, 0.9805], ["O", 0.0886, 0.5516, 0.7267], ["O", 0.986, 0.3924, 0.6569], ["O", 0.4203, 0.6659, 0.7985], ["Zr", 0.7772, 0.7738, 0.7575], ["O", 0.6462, 0.4123, 0.7067], ["O", 0.2913, 0.1951, 0.8057], ["O", 0.3122, 0.9078, 0.9651], ["O", 0.1126, 0.1901, 0.8631], ["Ti", 0.0051, 0.7697, 0.4837], ["Zr", 0.9347, 0.9439, 0.6618], ["O", 0.1065, 0.8682, 0.5238], ["O", 0.9119, 0.2642, 0.5616], ["O", 0.9527, 0.6116, 0.4668], ["O", 0.7748, 0.6529, 0.8971], ["O", 0.8592, 0.4302, 0.7387], ["O", 0.5984, 0.2485, 0.887], ["O", 0.7285, 0.4571, 0.5355], ["O", 0.0745, 0.4456, 0.8879], ["O", 0.2759, 0.2827, 0.9077], ["Zr", 0.4415, 0.3379, 0.9175], ["O", 0.3586, 0.9121, 0.8237], ["O", 0.9475, 0.1213, 0.6518], ["O", 0.9602, 0.7257, 0.7615], ["O", 0.5197, 0.7911, 0.6802], ["O", 0.3781, 0.7262, 0.517], ["O", 0.5219, 0.7848, 0.8698], ["Zr", 0.4686, 0.2565, 0.7888], ["Zr", 0.0146, 0.243, 0.6124], ["O", 0.7205, 0.0312, 0.9511], ["O", 0.6439, 0.7219, 0.6006], ["O", 0.8798, 0.7374, 0.526], ["Zr", 0.6935, 0.759, 0.66], ["O", 0.5948, 0.8411, 0.7775], ["O", 0.8413, 0.4143, 0.4482], ["O", 0.823, 0.8576, 0.8108], ["O", 0.4413, 0.57, 0.6995], ["O", 0.4876, 0.7723, 0.946], ["O", 0.2728, 0.4421, 0.5356], ["O", 0.6348, 0.6117, 0.9733], ["O", 0.7818, 0.5779, 0.7903], ["O", 0.4964, 0.5001, 0.5726], ["O", 0.6512, 0.7054, 0.5231], ["O", 0.5141, 0.4536, 0.7814], ["O", 0.8153, 0.4008, 0.8573], ["Zr", 0.4971, 0.678, 0.5604], ["O", 0.6881, 0.3039, 0.791], ["Ti", 0.1564, 0.1427, 0.9199], ["O", 0.271, 0.3746, 0.6992], ["O", 0.2995, 0.2812, 0.4643], ["Ti", 0.3771, 0.373, 0.4999], ["Ti", 0.602, 0.0934, 0.9175], ["O", 0.3594, 0.8853, 0.4411], ["Zr", 0.6296, 0.3636, 0.5777], ["O", 0.256, 0.5408, 0.9488], ["Ti", 0.0427, 0.9669, 0.5662], ["Zr", 0.8145, 0.4476, 0.6738], ["Zr", 0.5145, 0.088, 0.525], ["Ti", 0.8197, 0.1586, 0.5329], ["O", 0.7038, 0.0207, 0.8689], ["O", 0.3134, 0.5229, 0.6325], ["O", 0.9602, 0.629, 0.8364], ["O", 0.4821, 0.9996, 0.899], ["Zr", 0.1532, 0.6084, 0.9079], ["O", 0.058, 0.8891, 0.7023], ["O", 0.1778, 0.3329, 0.6174], ["O", 0.7968, 0.8655, 0.704], ["O", 0.9333, 0.8756, 0.4496], ["O", 0.1066, 0.1092, 0.58], ["O", 0.4822, 0.5089, 0.9033], ["Zr", 0.7723, 0.5877, 0.4977], ["Ti", 0.7996, 0.5687, 0.8498], ["Zr", 0.203, 0.3518, 0.8461], ["O", 0.5207, 0.1902, 0.9559], ["O", 0.3165, 0.7747, 0.722], ["Zr", 0.1565, 0.4737, 0.6694], ["O", 0.2576, 0.768, 0.8877], ["O", 0.818, 0.4173, 0.9533], ["Zr", 0.5944, 0.6543, 0.9083], ["O", 0.4787, 0.3248, 0.629], ["O", 0.4078, 0.36, 0.8443], ["O", 0.1855, 0.1316, 0.9808], ["O", 0.0255, 0.0423, 0.9282], ["O", 0.8574, 0.1807, 0.8881], ["Ti", 0.4631, 0.5221, 0.8325], ["O", 0.7873, 0.8856, 0.6243], ["Zr", 0.7226, 0.2112, 0.8448], ["O", 0.5619, 0.1136, 0.8146], ["O", 0.1707, 0.6708, 0.6681], ["Zr", 0.9211, 0.3498, 0.91]]}, "structure_after_r2scan": {"lattice_angstrom": [[10.9, 0.0, 0.0], [0.0, 10.9, 0.0], [0.0, 0.0, 32.535]], "sites_fractional": [["Ga", 0.0023, 0.9933, 0.4148], ["Ga", 0.2087, 0.2052, 0.423], ["Ga", 0.9614, 0.4954, 0.4218], ["Ga", 0.2558, 0.7704, 0.411], ["Ga", 0.4739, 0.9966, 0.4198], ["Ga", 0.7774, 0.2655, 0.4291], ["Ga", 0.5412, 0.5307, 0.424], ["Ga", 0.7647, 0.758, 0.4128], ["P", 0.1141, 0.3736, 0.3849], ["P", 0.3642, 0.1282, 0.3769], ["P", 0.1222, 0.8764, 0.3698], ["P", 0.3834, 0.6237, 0.3811], ["P", 0.6282, 0.3707, 0.3828], ["P", 0.8714, 0.1283, 0.3799], ["P", 0.6216, 0.8835, 0.3799], ["P", 0.8771, 0.6261, 0.3719], ["Ga", 0.9991, 0.2518, 0.3371], ["Ga", 0.2527, 0.0035, 0.3329], ["Ga", 0.0004, 0.7483, 0.3316], ["Ga", 0.2485, 0.4956, 0.3393], ["Ga", 0.4993, 0.2529, 0.3377], ["Ga", 0.7487, 0.004, 0.3363], ["Ga", 0.5012, 0.751, 0.3363], ["Ga", 0.7449, 0.4935, 0.3358], ["P", 0.125, 0.125, 0.2931], ["P", 0.375, 0.375, 0.2931], ["P", 0.125, 0.625, 0.2931], ["P", 0.375, 0.875, 0.2931], ["P", 0.625, 0.125, 0.2931], ["P", 0.875, 0.375, 0.2931], ["P", 0.625, 0.625, 0.2931], ["P", 0.875, 0.875, 0.2931], ["Ga", 0.0, 0.0, 0.2513], ["Ga", 0.25, 0.25, 0.2513], ["Ga", 0.0, 0.5, 0.2513], ["Ga", 0.25, 0.75, 0.2513], ["Ga", 0.5, 0.0, 0.2513], ["Ga", 0.75, 0.25, 0.2513], ["Ga", 0.5, 0.5, 0.2513], ["Ga", 0.75, 0.75, 0.2513], ["P", 0.125, 0.375, 0.2094], ["P", 0.375, 0.125, 0.2094], ["P", 0.125, 0.875, 0.2094], ["P", 0.375, 0.625, 0.2094], ["P", 0.625, 0.375, 0.2094], ["P", 0.875, 0.125, 0.2094], ["P", 0.625, 0.875, 0.2094], ["P", 0.875, 0.625, 0.2094], ["Ga", 0.0, 0.25, 0.1675], ["Ga", 0.25, 0.0, 0.1675], ["Ga", 0.0, 0.75, 0.1675], ["Ga", 0.25, 0.5, 0.1675], ["Ga", 0.5, 0.25, 0.1675], ["Ga", 0.75, 0.0, 0.1675], ["Ga", 0.5, 0.75, 0.1675], ["Ga", 0.75, 0.5, 0.1675], ["P", 0.125, 0.125, 0.1256], ["P", 0.375, 0.375, 0.1256], ["P", 0.125, 0.625, 0.1256], ["P", 0.375, 0.875, 0.1256], ["P", 0.625, 0.125, 0.1256], ["P", 0.875, 0.375, 0.1256], ["P", 0.625, 0.625, 0.1256], ["P", 0.875, 0.875, 0.1256], ["Ga", 0.9997, 0.9982, 0.0833], ["Ga", 0.2496, 0.2511, 0.0849], ["Ga", 0.9987, 0.5026, 0.0817], ["Ga", 0.2474, 0.7507, 0.0826], ["Ga", 0.5048, 0.9956, 0.085], ["Ga", 0.7543, 0.2487, 0.0826], ["Ga", 0.5027, 0.499, 0.0833], ["Ga", 0.7526, 0.7458, 0.0827], ["P", 0.1328, 0.3796, 0.0408], ["P", 0.3757, 0.1182, 0.046], ["P", 0.1129, 0.8671, 0.0399], ["P", 0.3787, 0.6276, 0.0413], ["P", 0.6312, 0.3748, 0.0406], ["P", 0.8832, 0.1261, 0.0383], ["P", 0.6254, 0.8713, 0.0405], ["P", 0.8721, 0.6241, 0.037], ["Ga", 0.0413, 0.2294, 0.0002], ["Ga", 0.2411, 0.0027, 0.0061], ["Ga", 0.9741, 0.7641, 0.9915], ["Ga", 0.2765, 0.4872, 0.9991], ["Ga", 0.4829, 0.2587, 0.0073], ["Ga", 0.7679, 0.9794, 0.0013], ["Ga", 0.5181, 0.7294, 0.9982], ["Ga", 0.738, 0.5079, 0.9936], ["Zr", 0.3211, 0.3863, 0.5891], ["Zr", 0.4664, 0.7163, 0.7376], ["Ti", 0.2734, 0.7378, 0.828], ["O", 0.4457, 0.2512, 0.73], ["O", 0.1151, 0.0797, 0.4443], ["O", 0.863, 0.9952, 0.547], ["O", 0.3406, 0.0097, 0.5268], ["O", 0.0572, 0.9587, 0.8095], ["O", 0.3659, 0.7465, 0.6], ["O", 0.0228, 0.2754, 0.9466], ["O", 0.8662, 0.8791, 0.9689], ["O", 0.0116, 0.8785, 0.6104], ["O", 0.6418, 0.6645, 0.7232], ["Ti", 0.3524, 0.8768, 0.9147], ["Zr", 0.7314, 0.8327, 0.5606], ["Ti", 0.9607, 0.8189, 0.821], ["Zr", 0.9589, 0.5284, 0.7741], ["O", 0.7216, 0.3582, 0.6237], ["O", 0.4845, 0.4758, 0.4732], ["O", 0.598, 0.5772, 0.8449], ["Zr", 0.4297, 0.3828, 0.6866], ["O", 0.4414, 0.2747, 0.541], ["Zr", 0.3334, 0.6953, 0.6558], ["O", 0.0735, 0.4124, 0.8016], ["Zr", 0.8583, 0.9802, 0.9091], ["O", 0.2342, 0.0252, 0.8925], ["O", 0.9368, 0.8544, 0.8746], ["O", 0.6024, 0.9425, 0.5428], ["Zr", 0.5305, 0.9277, 0.8301], ["O", 0.6567, 0.1849, 0.5525], ["O", 0.1426, 0.7372, 0.7966], ["O", 0.5298, 0.0778, 0.4648], ["O", 0.0282, 0.6862, 0.9465], ["O", 0.6777, 0.6332, 0.4425], ["Ti", 0.673, 0.4422, 0.7586], ["Zr", 0.2706, 0.8701, 0.497], ["Zr", 0.1117, 0.7416, 0.7239], ["O", 0.151, 0.7549, 0.4568], ["O", 0.7894, 0.1745, 0.4768], ["O", 0.2647, 0.5641, 0.85], ["O", 0.7854, 0.6111, 0.6572], ["Zr", 0.195, 0.0514, 0.8315], ["O", 0.395, 0.3794, 0.9796], ["O", 0.0691, 0.5492, 0.7253], ["O", 0.9672, 0.3893, 0.6549], ["O", 0.3964, 0.6666, 0.7963], ["Zr", 0.7574, 0.7754, 0.7554], ["O", 0.6251, 0.4126, 0.7052], ["O", 0.2716, 0.2003, 0.8048], ["O", 0.2958, 0.9114, 0.9632], ["O", 0.094, 0.1963, 0.8623], ["Ti", 0.9936, 0.7643, 0.4817], ["Zr", 0.9143, 0.9425, 0.6595], ["O", 0.0903, 0.8684, 0.521], ["O", 0.9006, 0.2626, 0.5587], ["O", 0.9535, 0.6041, 0.4681], ["O", 0.7547, 0.6591, 0.8946], ["O", 0.8389, 0.4273, 0.7369], ["O", 0.5798, 0.2482, 0.885], ["O", 0.7185, 0.4493, 0.5347], ["O", 0.0583, 0.4508, 0.8867], ["O", 0.2606, 0.2868, 0.9067], ["Zr", 0.4262, 0.3407, 0.9167], ["O", 0.3364, 0.9151, 0.8218], ["O", 0.9267, 0.1195, 0.6491], ["O", 0.9386, 0.7231, 0.7581], ["O", 0.494, 0.7915, 0.6773], ["O", 0.3675, 0.7343, 0.5133], ["O", 0.4922, 0.7857, 0.8689], ["Zr", 0.4496, 0.2586, 0.7884], ["Zr", 0.9984, 0.2408, 0.6102], ["O", 0.7047, 0.0341, 0.9506], ["O", 0.6163, 0.7281, 0.5995], ["O", 0.8684, 0.7368, 0.5234], ["Zr", 0.6708, 0.7566, 0.659], ["O", 0.5738, 0.8402, 0.7768], ["O", 0.8381, 0.4123, 0.4481], ["O", 0.807, 0.8664, 0.8069], ["O", 0.4193, 0.5697, 0.6989], ["O", 0.4755, 0.7795, 0.9454], ["O", 0.2668, 0.445, 0.5331], ["O", 0.6227, 0.6162, 0.9717], ["O", 0.7569, 0.578, 0.7871], ["O", 0.4839, 0.4984, 0.5721], ["O", 0.6423, 0.6952, 0.5237], ["O", 0.4992, 0.4564, 0.7805], ["O", 0.7969, 0.4041, 0.8554], ["Zr", 0.4791, 0.6758, 0.5578], ["O", 0.6681, 0.2985, 0.7893], ["Ti", 0.1422, 0.1459, 0.9191], ["O", 0.2489, 0.3691, 0.6976], ["O", 0.2966, 0.2779, 0.4637], ["Ti", 0.373, 0.3753, 0.4981], ["Ti", 0.5848, 0.0944, 0.9167], ["O", 0.3532, 0.8875, 0.4391], ["Zr", 0.6151, 0.3589, 0.5756], ["O", 0.2426, 0.5464, 0.9487], ["Ti", 0.026, 0.9631, 0.5648], ["Zr", 0.7935, 0.4409, 0.6718], ["Zr", 0.5028, 0.0864, 0.5231], ["Ti", 0.8091, 0.1552, 0.5306], ["O", 0.6846, 0.0213, 0.8681], ["O", 0.298, 0.5172, 0.6325], ["O", 0.9353, 0.6324, 0.833], ["O", 0.4635, 0.0028, 0.8974], ["Zr", 0.1387, 0.6124, 0.9079], ["O", 0.0381, 0.8865, 0.6996], ["O", 0.1597, 0.334, 0.6142], ["O", 0.7769, 0.8657, 0.7016], ["O", 0.9041, 0.8534, 0.4421], ["O", 0.0912, 0.1047, 0.579], ["O", 0.4657, 0.5117, 0.9017], ["Zr", 0.7669, 0.5811, 0.4975], ["Ti", 0.7779, 0.5716, 0.8477], ["Zr", 0.1846, 0.3577, 0.8451], ["O", 0.5062, 0.1938, 0.9546], ["O", 0.2947, 0.7752, 0.7201], ["Zr", 0.1364, 0.4703, 0.668], ["O", 0.2382, 0.7718, 0.8864], ["O", 0.803, 0.4239, 0.9503], ["Zr", 0.5756, 0.6585, 0.9074], ["O", 0.459, 0.3207, 0.6279], ["O", 0.3888, 0.3652, 0.8423], ["O", 0.1741, 0.1355, 0.9793], ["O", 0.0111, 0.0447, 0.9264], ["O", 0.8386, 0.1824, 0.8872], ["Ti", 0.4432, 0.5273, 0.8313], ["O", 0.7706, 0.879, 0.6223], ["Zr", 0.705, 0.2076, 0.8435], ["O", 0.5406, 0.112, 0.8132], ["O", 0.1495, 0.6677, 0.6661], ["Zr", 0.9058, 0.3525, 0.908]]}, "definitions": "The barrier for holes is the channel's valence edge less the insulator's, and that for electrons is the insulator's conduction edge less the channel's. By our own rule, the glass's valence edge passes over one filled level for every 20 anions, which in oxides usually puts it 0.2 to 0.7 eV under the highest, and with nitrogen can put it further. Its conduction edge passes over up to as many empty levels that are spread over fewer than ten atoms.", "run_times": ["r²SCAN and HSE06 on the channel's crystal in our DFT code (8 atoms): 15 s on 16 vCPUs (AMD EPYC).", "melt, quench and vibrations of the glass with PET-MAD, 6 runs (99 atoms): 1,515 to 1,631 s each on 4 vCPUs (AMD EPYC).", "r²SCAN relaxation of the glass in our DFT code, 6 runs (99 atoms): 95 to 451 s each on 16 vCPUs (AMD EPYC, Intel Xeon).", "levels of the glass in our DFT code, once with HSE06 and twice with dielectric-dependent PBE0, 6 runs (99 atoms): 178 to 382 s each on 16 vCPUs (AMD EPYC, Intel Xeon).", "melt and quench of the insulator on the channel with PET-MAD, 10 runs (220 atoms): 742 to 2,290 s each on 16 vCPUs (AMD EPYC, Intel Xeon).", "r²SCAN relaxation of the stack in our DFT code, 10 runs (220 atoms): 167 to 318 s each on 16 vCPUs (AMD EPYC, Intel Xeon)."]}